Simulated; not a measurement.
{"formula": "Ni8InSn2", "space_group": "Immm", "property": "relaxed structure and formation energy", "method": {"name": "r²SCAN", "program": "dft", "known_error": "On alloys and other crystals with few anions or none in our tests, it missed measured formation enthalpies by 0.05 eV per atom and volumes by 1.5% on average. Its competing phases and elements may have used any of our builds. Put on one zero, their energies agreed within 0.13 meV per atom in nine of ten, but about one magnetic run in fifty ended in another state."}, "notes": ["A learned potential took the relaxation's first steps, and DFT finished it. No distortion of lower symmetry was looked for, except any that an order of spins or orbitals brings, so the crystal may be unstable against one.", "The values with spin–orbit coupling rest on a further run, with no atom moved and the spins started along c. All the others leave it out.", "The hull is built from a list of measured and predicted phases of these elements, in the same method. Most of those were relaxed by a learned potential and then loosely by DFT, which in a few left the potential's cell as it was.", "In our tests the cohesive energies of 22 transition metals missed by 0.4 eV per atom on average, and a compound carries its elements' errors in proportion.", "The states at the Fermi level are averaged over about 0.1 eV.", "A label such as Ni1 counts that element's sites, in the structure's order.", "Our list of phases has no other structure of this formula, so none was compared.", "r²SCAN puts grey tin, the reference for Sn, about 0.1 eV per atom too far below white tin, the metal (against the real difference in Mehl et al., arXiv:2010.07168). So a metal's formation energy can be about 0.1 eV too high for each Sn atom, as our fit to measured intermetallics also finds, with a wide scatter. That changes its energy above the hull only where elemental Sn is a competing phase."], "caution": "Some of these results are doubtful; see the notes after them.", "values": {"formation_energy_eV_per_atom": -0.048, "energy_above_hull_meV_per_atom": 90, "cohesive_energy_eV_per_atom": 4.24, "band_gap_eV": 0.0, "states_at_fermi_level_per_eV_per_atom": 0.72, "unenhanced_sommerfeld_coefficient_mJ_per_K2_per_mol_of_atoms": 1.7, "density_g_per_cm3": 9.25, "volume_Å3_per_atom": 13.41, "magnetic_order": "ferromagnetic", "kind_of_order_is_decided_in_this_method": false, "net_moment_μB_per_formula_unit": 0.42, "formation_energy_with_spin_orbit_eV_per_atom": -0.048, "band_gap_with_spin_orbit_eV": 0.0, "states_at_fermi_level_with_spin_orbit_per_eV_per_atom": 0.73, "dimensions_of_bonding": 3, "is_polar": false, "nearest_neighbours_Å": {"Ni–Sn": 2.52, "Ni–Ni": 2.53, "Ni–In": 2.55}, "neighbours": {"Ni1": "2 Sn at 2.52 Å, 2 In at 2.55 Å and 6 Ni at 2.62 Å", "Ni2": "8 Ni (2 at 2.53, 4 at 2.57 and 2 at 2.62 Å), 2 Sn at 2.64 Å and 2 In at 2.65 Å [cuboctahedron]", "Ni3": "7 Ni (3 at 2.53, 2 at 2.57 and 2 at 2.62 Å), 1 In at 2.61 Å and 3 Sn (2 at 2.61 and 1 at 2.65 Å)", "In": "12 Ni (4 at 2.55, 4 at 2.61 and 4 at 2.65 Å) [cuboctahedron]", "Sn": "10 Ni at 2.52 to 2.65 Å"}, "shortest_distances_of_other_pairs_Å": {"Sn–Sn": 3.37, "In–In": 3.65, "In–Sn": 3.83}, "lowest_mixture_of_other_formulas": [{"formula": "Ni3Sn2", "space_group": "Pnma", "share_of_atoms": 0.455, "formation_energy_eV_per_atom": -0.215, "structure_is_from": "the Materials Project"}, {"formula": "Ni", "share_of_atoms": 0.364}, {"formula": "NiIn", "space_group": "P6/mmm", "share_of_atoms": 0.182, "formation_energy_eV_per_atom": -0.222, "structure_is_from": "the Materials Project"}], "energy_above_that_mixture_meV_per_atom": 90}, "structure": {"cell": {"a": 3.652, "b": 7.326, "c": 11.026}, "sites": [["Ni", "4g", 0, 0.2435, 0], ["Ni", "4i", 0, 0, 0.1737], ["Ni", "8l", 0, 0.2538, 0.3295], ["In", "2b", 0, 0.5, 0.5], ["Sn", "4j", 0.5, 0, 0.3472]], "relaxed_in": "r²SCAN", "before_relaxation": {"source": "a calculated one from the Alexandria database", "space_group": "Immm", "cell": {"a": 3.698, "b": 7.442, "c": 11.106}, "sites": [["Ni", "4g", 0, 0.2435, 0], ["Ni", "4i", 0, 0, 0.1739], ["Ni", "8l", 0, 0.2531, 0.33], ["In", "2b", 0, 0.5, 0.5], ["Sn", "4j", 0.5, 0, 0.3471]]}}, "notes_on_the_results": {"notes": ["The formation energy is relative to ferromagnetic fcc Ni, tetragonal In and grey Sn.", "The magnetic order is undecided, since the lowest states are too close to rank with confidence. DFT often gives a metal weak moments that the real one lacks, so this one's may not be real."]}, "run_times": {"relaxation_and_ground_state": ["The learned potential PET-OMat, first guess at the structure, which DFT may not use (11 atoms): 8 s on 4 vCPUs (AMD EPYC).", "r²SCAN single point, 9 runs (11 atoms): from 20 s (288 k-points, light settings) to 2.6 min (288 k-points, spin-polarised, light settings) on 4 vCPUs (Intel Xeon), summing to 8.5 min.", "r²SCAN single point, 3 runs (spin-polarised): from 60 s (11 atoms, 675 k-points) to 2.6 min (22 atoms, 144 k-points, light settings) on 16 vCPUs (Intel Xeon), summing to 4.7 min.", "r²SCAN relaxation, 3 runs (11 atoms): from 26 s (675 k-points, 4 steps) to 52 s (675 k-points, spin-polarised, 4 steps) on 16 vCPUs (Intel Xeon), summing to 1.9 min.", "r²SCAN single point with band energies (11 atoms, 675 k-points, bands at 233 k-points, spin-polarised): 31 s on 16 vCPUs (AMD EPYC).", "r²SCAN single point with density of states (11 atoms, 135 k-points, 1,080-point k-mesh for the density of states, spin-polarised): 23 s on 16 vCPUs (Intel Xeon).", "r²SCAN+SOC single point with density of states (11 atoms, 135 k-points, 1,080-point k-mesh for the density of states): 74 s on 16 vCPUs (Intel Xeon).", "Together these used 2.9 vCPU-hours."]}}